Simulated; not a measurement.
{"formula": "Ce2WC2", "space_group": "P4_2/mnm", "property": "Bader charges", "method": {"name": "r²SCAN, with Bader's analysis of the density", "program": "our DFT code", "known_error": "In our tests on over 100 crystals, our DFT code's and VASP's mean charges of an element differed by 0.01 e in the median, and by about 0.3 e at most, in perchlorates, where our DFT code's match a calculation with all the electrons."}, "notes": ["Sites are numbered by element in the order of the structure's list, and are given only where an element's atoms differ by 0.05 e or more.", "A Bader charge is not an oxidation state: in a salt it's usually smaller, and in an alloy it also counts how the atoms share the space.", "Our own script averages the atoms' charges, and gives any maximum of the density on a bond between two like atoms of a non-metal or metalloid to those atoms.", "Electrons between the atoms, as in an electride, count as an atom's unless the density has a maximum there.", "The values leave out spin–orbit coupling.", "The remaining notes are on the crystal's structure and ground state.", "r²SCAN leaves the 4f electron of trivalent Ce at the Fermi level, which can make an insulator a metal. A partly filled 4f shell has several states in r²SCAN, and a calculation can end in one that is up to 0.1 eV per atom above the lowest."], "caution": "The crystal's structure or ground state is in some doubt; see the notes after the results.", "structure": {"cell": {"a": 5.656, "c": 10.497}, "sites": [["Ce", "8j", 0.1866, 0.1866, 0.3432], ["W", "4f", 0.1792, 0.1792, 0], ["C", "4c", 0, 0.5, 0], ["C", "4e", 0, 0, 0.1431]], "relaxed_in": "r²SCAN", "starting_structure": "a calculated one from the Materials Project"}, "values": {"mean_charges_e": {"Ce": 1.2, "W": 1.0, "C": -1.7}, "charges_of_unlike_sites_e": {"C1": -1.73, "C2": -1.66}, "mean_basin_volumes_Å3": {"Ce": 20.7, "W": 16.5, "C": 13.0}}, "ground_state": {"method": "r²SCAN", "program": "our DFT code", "energy_above_hull_meV_per_atom": 0, "magnetic_order": "antiferromagnetic", "kind_of_order_is_decided_in_this_method": false}, "notes_on_the_results": {"notes": ["The remaining notes are on the crystal's structure and ground state.", "The magnetic order is undecided, since the lowest states are too close to rank with confidence. DFT often gives a metal weak moments that the real one lacks, so this one's may not be real."]}, "run_times": {"this_property": ["Our DFT code, r²SCAN single point with Bader charges (20 atoms, 294 k-points, spin-polarised): 2.6 min on 16 vCPUs (AMD EPYC)."]}}